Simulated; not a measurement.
{"formula": "TiRh", "space_group": "P4/mmm", "property": "lattice thermal conductivity", "of": {"temperature_K": 300}, "method": {"name": "harmonic phonons by finite displacements in r²SCAN", "program": "Our DFT code for the forces and phonopy 4.13 for the interpolation, with our own scripts for the force constants and sums", "known_error": "In our tests of r²SCAN, 11 of 136 crystals with a measured structure had an imaginary mode, and in 7 crystals whose lowest mode was at 20i to 73i cm⁻¹, VASP's lay within 9 cm⁻¹ of it."}, "notes": ["The electrons are smeared by 0.15 eV, which weakens any anomaly that comes from the Fermi surface.", "The k-points can move a metal's low modes far: in our tests a denser mesh raised one by half in one metal, and made a large imaginary one real in another.", "The spectrum is that of this magnetic state, and weak moments that the real metal lacks could hide an instability.", "Wavevectors q are in the reciprocal axes of the conventional cell.", "The remaining notes are on the crystal's structure and ground state.", "A real form can lie above another if it is made at high pressure or temperature. DFT can also misrank two forms, as r²SCAN puts rutile above anatase, and hcp Co above bcc."], "caution": "Some of these results are doubtful; see the notes after them.", "values": {"conductivity_W_per_m_K": null}, "structure": {"cell": {"a": 2.945, "c": 3.395}, "sites": [["Ti", "1a", 0, 0, 0], ["Rh", "1d", 0.5, 0.5, 0.5]], "relaxed_in": "r²SCAN", "starting_structure": "a calculated one from the Materials Project"}, "ground_state": {"method": "r²SCAN", "program": "our DFT code", "energy_above_hull_meV_per_atom": 24, "magnetic_order": "antiferromagnetic", "kind_of_order_is_decided_in_this_method": false}, "notes_on_the_results": {"notes": ["No conductivity was calculated, since the Boltzmann equation needs every phonon to be real.", "The imaginary modes weren't calculated again with more k-points, although too few can make one where the bands are steep.", "There are imaginary modes at 3 of the 8 wavevectors that were calculated. The lowest calculated mode is 127i cm⁻¹ at q = (1/4, 1/4, 1/2). It has 67% of its kinetic energy on Rh and 33% on Ti. So in r²SCAN the crystal would distort at 0 K, but that functional can invent such a mode in a magnetic metal. In our test it gave a stable ferromagnet (hcp Co) a mode of about 250i cm⁻¹ in two codes, where PBEsol has a real one at 266 cm⁻¹.", "The remaining notes are on the crystal's structure and ground state.", "The crystal lies 24 meV per atom above another structure of this formula, one built by analogy with a form of ZrRh, in space group Cmcm.", "The magnetic order is undecided, since the lowest states are too close to rank with confidence. DFT often gives a metal weak moments that the real one lacks, so this one's may not be real."]}, "run_times": {"this_property": ["Our DFT code, r²SCAN single point (4 atoms, 3,584 k-points, spin-polarised): 33 s on 4 vCPUs (AMD EPYC).", "Our DFT code, r²SCAN single point, 12 runs (spin-polarised): from 54 s (4 atoms, 3,584 k-points) to 5.8 min (16 atoms, 896 k-points) on 16 vCPUs, summing to 26 min.", "phonopy, phonon spectrum and thermal properties from given force constants (2 atoms): 2 s on 4 vCPUs (AMD EPYC).", "phonopy, phonon density of states from given force constants (2 atoms): 2 s on 4 vCPUs (AMD EPYC).", "Together these used 6.9 vCPU-hours."]}}